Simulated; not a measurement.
{"formula": "Ac2Pt3GaSi4", "space_group": "P-4m2", "property": "relaxed structure and formation energy", "method": {"name": "r²SCAN", "program": "dft", "known_error": "On alloys and other crystals with few anions or none in our tests, it missed measured formation enthalpies by 0.05 eV per atom and volumes by 1.5% on average."}, "notes": ["A learned potential took the relaxation's first steps, and DFT finished it. No distortion of lower symmetry was looked for, except any that an order of spins or orbitals brings, so the crystal may be unstable against one.", "The values with spin–orbit coupling rest on a further run, with no atom moved. All the others leave it out.", "The hull is built from a list of measured and predicted phases of these elements, in the same method. Most of those were relaxed by a learned potential and then loosely by DFT, which in a few left the potential's cell as it was.", "In our tests the cohesive energies of 22 transition metals missed by 0.4 eV per atom on average, and a compound carries its elements' errors in proportion.", "The states at the Fermi level are averaged over about 0.1 eV.", "A label such as Pt1 counts that element's sites, in the structure's order.", "The formation energy is relative to fcc Ac, fcc Pt, α-Ga and diamond Si.", "Our list of phases has no other structure of this formula, so none was compared.", "Actinium has no stable isotope, so this crystal is radioactive."], "values": {"formation_energy_eV_per_atom": -1.0, "energy_above_hull_meV_per_atom": 0, "cohesive_energy_eV_per_atom": 5.56, "band_gap_eV": 0.0, "states_at_fermi_level_per_eV_per_atom": 0.32, "unenhanced_sommerfeld_coefficient_mJ_per_K2_per_mol_of_atoms": 0.76, "density_g_per_cm3": 10.5, "volume_Å3_per_atom": 19.32, "magnetic_order": "none", "formation_energy_with_spin_orbit_eV_per_atom": -0.993, "band_gap_with_spin_orbit_eV": 0.0, "states_at_fermi_level_with_spin_orbit_per_eV_per_atom": 0.32, "dimensions_of_bonding": 3, "is_polar": false, "nearest_neighbours_Å": {"Pt–Si": 2.48, "Ga–Si": 2.58, "Ac–Si": 3.32}, "neighbours": {"Ac": "8 Si at 3.32 Å, 6 Pt (2 at 3.36 and 4 at 3.37 Å) and 2 Ga at 3.36 Å [1 more Si at 3.91 Å]", "Pt1": "4 Si at 2.58 Å, 4 Ga at 3.09 Å and 4 Ac at 3.36 Å", "Pt2": "5 Si (4 at 2.48 and 1 at 2.52 Å) and 4 Ac at 3.37 Å", "Ga": "4 Si at 2.58 Å, 4 Pt at 3.09 Å and 4 Ac at 3.36 Å", "Si1 and Si2": "4 Pt at 2.48 Å, 4 Si at 3.09 Å and 4 Ac at 3.32 Å", "Si3": "3 Pt (1 at 2.52 and 2 at 2.58 Å), 2 Ga at 2.58 Å and 4 Ac at 3.32 Å [1 more Ac at 3.91 Å]"}, "shortest_distances_of_other_pairs_Å": {"Pt–Pt": 3.87}, "lowest_mixture_of_other_formulas": [{"formula": "Ac2Pt3Si5", "space_group": "Ibam", "share_of_atoms": 0.667, "formation_energy_eV_per_atom": -0.976, "structure_is_by_analogy": true}, {"formula": "AcPtGa3", "space_group": "Cmcm", "share_of_atoms": 0.167, "formation_energy_eV_per_atom": -0.888, "structure_is_from": "Alexandria"}, {"formula": "AcPt2Si2", "space_group": "P4/nmm", "share_of_atoms": 0.167, "formation_energy_eV_per_atom": -1.108, "structure_is_by_analogy": true}], "energy_above_that_mixture_meV_per_atom": -16}, "structure": {"cell": {"a": 4.377, "c": 10.084}, "sites": [["Ac", "2g", 0, 0.5, 0.2529], ["Pt", "1a", 0, 0, 0], ["Pt", "2g", 0, 0.5, 0.6154], ["Ga", "1b", 0.5, 0.5, 0], ["Si", "1c", 0.5, 0.5, 0.5], ["Si", "1d", 0, 0, 0.5], ["Si", "2g", 0, 0.5, 0.8653]], "relaxed_in": "r²SCAN", "before_relaxation": {"source": "a calculated one from the Alexandria database", "space_group": "P-4m2", "cell": {"a": 4.388, "c": 10.122}, "sites": [["Ac", "2g", 0, 0.5, 0.2526], ["Pt", "1a", 0, 0, 0], ["Pt", "2g", 0, 0.5, 0.6164], ["Ga", "1b", 0.5, 0.5, 0], ["Si", "1c", 0.5, 0.5, 0.5], ["Si", "1d", 0, 0, 0.5], ["Si", "2g", 0, 0.5, 0.8642]]}}, "notes_on_the_results": {"notes": ["No lower state came from starting with parallel spins."]}, "run_times": {"relaxation_and_ground_state": ["The learned potential PET-MAD, first guess at the structure, which DFT may not use (10 atoms): 16 s on 4 vCPUs (AMD EPYC).", "r²SCAN single point, 5 runs (10 atoms): from 27 s (192 k-points, light settings) to 89 s (192 k-points, spin-polarised, light settings) on 4 vCPUs (Intel Xeon), summing to 4.5 min.", "r²SCAN relaxation (10 atoms, 196 k-points, 5 steps): 1.7 min on 4 vCPUs (Intel Xeon).", "r²SCAN relaxation (10 atoms, 486 k-points, 5 steps): 89 s on 16 vCPUs (Intel Xeon).", "r²SCAN single point with band energies (10 atoms, 256 k-points, bands at 126 k-points): 26 s on 16 vCPUs (Intel Xeon).", "r²SCAN single point with density of states (10 atoms, 147 k-points, 1,176-point k-mesh for the density of states): 8 s on 16 vCPUs (AMD EPYC).", "r²SCAN+SOC single point with density of states (10 atoms, 147 k-points, 1,176-point k-mesh for the density of states): 79 s on 16 vCPUs (AMD EPYC).", "Together these used 80 vCPU-minutes."]}}